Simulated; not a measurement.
{"formula": "Sr6Nb2O11", "space_group": "P1", "property": "orbital make-up of the electronic states", "method": {"name": "r²SCAN, with Löwdin's projections of the states", "program": "our DFT code", "known_error": "In our tests on 61 crystals, our DFT code and VASP agreed within 0.05 eV on a centre and 1 point on a share nine times in ten, but another choice of orbitals often changes a share by 10 to 60% of itself, and typically moves a centre by 0.1 eV, or by 0.3 for an early metal's d and 0.7 for a metal's p."}, "notes": ["Our DFT code projects the states on free atoms' orbitals, made orthogonal by Löwdin's method, and our own script averages over energy, so counts and shares are approximate.", "A shell's centre is the mean energy of the middle 80% of its filled states, over all its element's atoms, and its marks are the means around their 10% and 90% points. Its count includes its share of the bonds, so a formally empty shell has one too.", "What a shell has below the lowest energy that is counted, as in the 2s bands of N, O and F, is left out, so its count can be short.", "Energies are from the valence-band top, and states are counted down to −12 eV. A shell may have gaps between its marks, so its centre is a mean and needn't be a level. Weight in a distant band can pull a mark far out, and the centre too.", "The shares of the highest filled and the lowest empty state are means over any states that are degenerate with them. Those within 0.3 eV can differ, since a flatter band nearby can outweigh that state.", "The rest of the states lies in shells that aren't named, such as most elements' outer s, or in no orbital, as between the atoms. Most metals' empty p shells aren't projected on, so their neighbours' counts and shares take in part of that weight.", "The empty d shell of Sr is projected on for the shares, and not for the counts.", "The d shell of Sr is wide enough to take in part of the neighbours' states, so its weight in the filled states can be too high.", "The remaining notes are on the crystal's structure and ground state.", "In a wide-gap oxide of Ti, V, Nb, Ta, Mo or W, the gap in r²SCAN is typically 0 to 15% below the measured edge of absorption, by our tests."], "caution": "The crystal's structure or ground state is in some doubt; see the notes after the results.", "structure": {"cell": {"a": 5.973, "b": 5.945, "c": 19.327, "alpha": 97.98, "beta": 91.18, "gamma": 119.96}, "sites": [["Sr", "1a", 0, 0, 0], ["Sr", "1a", 0.0402, 0.9169, 0.8109], ["Sr", "1a", 0.0901, 0.1156, 0.1833], ["Sr", "1a", 0.2728, 0.4516, 0.599], ["Sr", "1a", 0.3151, 0.6245, 0.9699], ["Sr", "1a", 0.3553, 0.5862, 0.7816], ["Sr", "1a", 0.4587, 0.8468, 0.311], ["Sr", "1a", 0.6009, 1.0775, 0.4998], ["Sr", "1a", 0.6357, 0.1645, 0.6831], ["Sr", "1a", 0.7227, 0.3863, 0.0987], ["Sr", "1a", 0.8093, 0.5013, 0.2816], ["Sr", "1a", 0.9071, 0.7331, 0.4705], ["Nb", "1a", 0.2636, 0.2915, 0.3907], ["Nb", "1a", 0.4068, 0.7485, 0.1404], ["Nb", "1a", 0.6747, 0.3492, 0.8907], ["Nb", "1a", 0.9593, 0.8155, 0.6406], ["O", "1a", 0.0843, 0.2491, 0.4709], ["O", "1a", 0.1079, 0.9038, 0.3648], ["O", "1a", 0.123, 0.3369, 0.3099], ["O", "1a", 0.2085, 0.1609, 0.7025], ["O", "1a", 0.2441, 0.8657, 0.5776], ["O", "1a", 0.0618, 0.6179, 0.698], ["O", "1a", 0.1587, 0.3927, 0.0873], ["O", "1a", 0.1308, 0.7206, 0.2017], ["O", "1a", 0.2947, 0.9233, 0.0756], ["O", "1a", 0.3184, 0.2197, 0.9191], ["O", "1a", 0.4964, 0.6784, 0.4183], ["O", "1a", 0.5422, 1.0891, 0.81], ["O", "1a", 0.5953, 0.2913, 0.3895], ["O", "1a", 0.6749, 0.772, 0.0761], ["O", "1a", 0.5281, 0.5804, 0.2044], ["O", "1a", 0.6754, 0.6815, 0.8899], ["O", "1a", 0.6558, 0.0994, 0.1977], ["O", "1a", 0.7071, 0.4818, 0.5757], ["O", "1a", 0.8453, 1.0058, 0.586], ["O", "1a", 0.685, 0.7641, 0.7037], ["O", "1a", 0.8034, 0.2884, 0.9711], ["O", "1a", 1.033, 0.5518, 0.863]], "relaxed_in": "r²SCAN", "starting_structure": "a calculated one from the Materials Project"}, "values": {"filled_shells": {"Nb 4d": {"electrons_per_atom": 2.6, "centre_eV": -3.15, "lower_mark_eV": -3.6, "upper_mark_eV": -2.6}, "O 2p": {"electrons_per_atom": 5.1, "centre_eV": -1.62, "lower_mark_eV": -3.3, "upper_mark_eV": -0.4}}, "shares_within_0.3_eV_of_the_valence_band_top_percent": {"O 2p": 94, "Sr 4d": 3, "the rest": 2}, "shares_within_0.3_eV_of_the_conduction_band_bottom_percent": {"Nb 4d": 59, "Sr 4d": 19, "O 2p": 15, "the rest": 7}, "shares_of_the_highest_filled_state_percent": {"O 2p": 95, "Sr 4d": 3, "the rest": 2}, "shares_of_the_lowest_empty_state_percent": {"Nb 4d": 43, "Sr 4d": 23, "O 2p": 12, "the rest": 23}}, "ground_state": {"method": "r²SCAN", "program": "our DFT code", "energy_above_hull_meV_per_atom": 0, "magnetic_order": "none"}, "notes_on_the_results": {"notes": ["The remaining notes are on the crystal's structure and ground state.", "The crystal's relaxation moved far from the starting structure."]}, "run_times": {"this_property": ["Our DFT code, r²SCAN single point with density of states, 2 runs (38 atoms, 75 k-points, 363-point k-mesh for the density of states): 6.7 to 7.3 min each on 16 vCPUs (AMD EPYC).", "Of these, the runs added for the analysis of the shells (methods run: r²SCAN) used 1.8 vCPU-hours.", "Of these, the runs added for the analysis of the band edges (methods run: r²SCAN) used 1.9 vCPU-hours.", "A calculation may also rest on runs that weren't added for it."]}}